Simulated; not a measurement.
{"material": "ScCuGe", "space_group": "P-62m (189)", "method": "Plane-wave PAW DFT in our DFT code, on a perfect, fully ordered crystal, which may really be disordered, or stable only at another pressure or temperature. The main method, r²SCAN, relaxed it at 0 K within its space group, and searched its primitive cell for a lower electronic or magnetic state. Its Fermi surface is in r²SCAN, PBEsol, LAK (the meta-GGA of Lebeda, Aschebrock and Kümmel), HSE06 and r²SCAN with spin–orbit coupling, all from that structure and any moments, with no further search. Spin–orbit coupling is left out unless it's named. The interpolated bands were cut into sheets at a row of energies, for a thermal mean at 295 K, and Chambers's formula was summed over the electrons' semiclassical orbits on them, without magnetic breakdown. Except in any section on phonons, the scattering isn't calculated. Every state is assumed to have either the same mean free path λ or the same relaxation time, whose size then cancels from the weak-field Hall coefficient.", "definitions": "The Hall tensor R is that of E = (R B) × J, and is negative for electrons. Its mean is a third of its trace. The Hall density is 1/|eR|, from that mean, and counts the carriers only for a single round pocket. ρλ is the resistivity times an equal path, and its mean is that of the mean conductivity. The Hall mobility is the size of the mean R over the mean resistivity, so in an anisotropic metal it mixes directions. It's left out where the anisotropy is extreme, or puts it above the mobility for every choice of axes. The ballistic conductance is per area of the named plane. x lies along a, y in the plane of a and b, and z at right angles to both.", "tests": "Our tests, as shares of a Hall tensor's largest component (or of 0.5e-10 m³/C, if that is more), for assumed scattering: in the main method, finer meshes and sheets moved about 4,000 metals' tensors at 0 K by a median 0.3%, about one in 100 by over 10%, and the worst by 56%. Our own sum over the triangles stands in for the orbits where the usual sheets failed, where ρλ differs over tenfold between directions, or where the tensors at 0 and 295 K lie very far apart. In PBEsol, VASP with BoltzTraP2 repeated 131 cells of up to 8 atoms within a median 2.5% for equal paths and 5% for equal times, though a tenth were over about 20% off, and the worst 73%. The finer settings moved the mean transverse magnetoresistance at 100 T nm by a median 0.3% of itself and up to 20%, where it's over 0.001%. HSE06's k-mesh is twice as coarse as the others', and neither it nor the phonons' meshes were tested.", "lab_check": "Our Hall coefficients missed their lab check, which was fixed beforehand for equal paths. In 15 nonmagnetic compounds at room temperature, two of them silicides and none an aluminide, the main method's differed from the measured ones by a median 59%, with one sign wrong, and 5 of 14 elements' signs were wrong too. For equal times the compounds' differed by 57%, with no sign wrong. With the phonons' own scattering they differed by 39%, with no sign wrong, in the 14 that gave a value. Most of the measurements are of films or were read off figures, and three doubtful ones were left out. Other studies of three of our worst misses, which we looked for only afterwards, differ from those used by up to tenfold and lie nearer to ours, so these figures may overstate our errors up to twofold.", "series": ["Crystals in P-62m with 1+2 Ge, 3 Sc and 3 X in the primitive cell: Hall coefficients"], "doubts": ["Some of these results are doubtful; see the notes after them."], "with_the_phonons'_scattering": "Its phonons weren't calculated, so its stability is unchecked too.", "Hall_coefficient_at_295_K_for_assumed_scattering_1e-10_m3_C": {"r²SCAN": {"equal_mean_free_paths": {"field along a": -17.6, "field along c": 31.7, "mean": -1.14}, "equal_relaxation_times": {"field along a": -11.9, "field along c": 48.9, "mean": 8.36}}, "PBEsol": {"equal_mean_free_paths": {"field along a": -12.8, "field along c": 29.1, "mean": 1.18}, "equal_relaxation_times": {"field along a": -10.8, "field along c": 42.2, "mean": 6.86}}, "LAK": {"equal_mean_free_paths": {"field along a": -16.5, "field along c": 30.4, "mean": -0.862}, "equal_relaxation_times": {"field along a": -10.8, "field along c": 45.5, "mean": 8.0}}, "HSE06": {"equal_mean_free_paths": {"field along a": -24.8, "field along c": 41.8, "mean": -2.57}, "equal_relaxation_times": {"field along a": -15.8, "field along c": 64.2, "mean": 10.9}}, "r²SCAN with spin–orbit coupling": {"equal_mean_free_paths": {"field along a": -17.7, "field along c": 31.7, "mean": -1.25}, "equal_relaxation_times": {"field along a": -11.8, "field along c": 47.9, "mean": 8.12}}}, "its_mean_for_equal_paths": {"sign": "The methods disagree on its sign.", "range_across_methods_1e-10_m3_C": 3.75, "as_percent_of_their_mean_size": 270.0, "equal_times_give_the_opposite_sign_in": ["r²SCAN", "LAK", "HSE06", "r²SCAN with spin–orbit coupling"]}, "by_band_in_r²SCAN_for_equal_paths": {"about": "The bands near the Fermi level, upwards in energy, but for those with next to no part. Two that a screw axis sticks together on a face of the zone count as one.", "bands": [{"percent_of_the_conductivity": 0.3, "part_of_the_mean_Hall_coefficient_1e-10_m3_C": 0.496}, {"percent_of_the_conductivity": 12.8, "part_of_the_mean_Hall_coefficient_1e-10_m3_C": 8.98}, {"percent_of_the_conductivity": 27.3, "part_of_the_mean_Hall_coefficient_1e-10_m3_C": 11.7}, {"percent_of_the_conductivity": 59.5, "part_of_the_mean_Hall_coefficient_1e-10_m3_C": -22.1}, {"percent_of_the_conductivity": 0.1, "part_of_the_mean_Hall_coefficient_1e-10_m3_C": -0.228}]}, "magnetoresistance": {"about": "The rise of the resistivity in a field, in % and to no finer than 0.001, for equal paths. It depends only on the field times the path. A mean is over fields and currents along x, y and z. These values have no lab check.", "transverse_mean": {"r²SCAN": {"100 T nm": 1.1, "1000 T nm": 61.0}, "PBEsol": {"100 T nm": 1.2, "1000 T nm": 55.0}, "LAK": {"100 T nm": 1.1, "1000 T nm": 59.0}, "HSE06": {"100 T nm": 1.1, "1000 T nm": 70.0}, "r²SCAN with spin–orbit coupling": {"100 T nm": 1.1, "1000 T nm": 61.0}}, "longitudinal_mean": {"r²SCAN": {"100 T nm": 0.32, "1000 T nm": 10.0}, "PBEsol": {"100 T nm": 0.41, "1000 T nm": 11.0}, "LAK": {"100 T nm": 0.34, "1000 T nm": 10.0}, "HSE06": {"100 T nm": 0.32, "1000 T nm": 10.0}, "r²SCAN with spin–orbit coupling": {"100 T nm": 0.33, "1000 T nm": 10.0}}, "in_r²SCAN_at_100_T_nm": {"field along x": {"current along x": 0.49, "current along y": 1.5, "current along z": 1.2}, "field along y": {"current along x": 1.6, "current along y": 0.46, "current along z": 1.2}, "field along z": {"current along x": 0.49, "current along y": 0.49, "current along z": 0.015}}}, "Fermi_surface": {"r²SCAN": {"rho_lambda_1e-16_ohm_m2": {"along a": 82.9, "along c": 33.7, "mean": 55.8}, "mean_speed_1e5_m_s": 3.86, "ballistic_conductance_1e15_S_m2": {"(0001)": 0.182, "(10-10)": 0.102, "(11-20)": 0.0986, "(10-11)": 0.163}}, "PBEsol": {"rho_lambda_1e-16_ohm_m2": {"along a": 71.4, "along c": 31.1, "mean": 49.9}, "mean_speed_1e5_m_s": 3.8, "ballistic_conductance_1e15_S_m2": {"(0001)": 0.199, "(10-10)": 0.117, "(11-20)": 0.113, "(10-11)": 0.179}}, "LAK": {"rho_lambda_1e-16_ohm_m2": {"along a": 78.9, "along c": 32.4, "mean": 53.4}, "mean_speed_1e5_m_s": 4.11, "ballistic_conductance_1e15_S_m2": {"(0001)": 0.19, "(10-10)": 0.107, "(11-20)": 0.104, "(10-11)": 0.169}}, "HSE06": {"rho_lambda_1e-16_ohm_m2": {"along a": 97.1, "along c": 39.6, "mean": 65.4}, "mean_speed_1e5_m_s": 4.68, "ballistic_conductance_1e15_S_m2": {"(0001)": 0.155, "(10-10)": 0.0868, "(11-20)": 0.0838, "(10-11)": 0.139}}, "r²SCAN with spin–orbit coupling": {"rho_lambda_1e-16_ohm_m2": {"along a": 83.1, "along c": 33.9, "mean": 56.0}, "mean_speed_1e5_m_s": 3.84, "ballistic_conductance_1e15_S_m2": {"(0001)": 0.181, "(10-10)": 0.102, "(11-20)": 0.0985, "(10-11)": 0.162}}}, "at_0_K": {"Hall_coefficient_1e-10_m3_C": {"r²SCAN": {"equal_mean_free_paths": {"field along a": -19.2, "field along c": 29.8, "mean": -2.85}, "equal_relaxation_times": {"field along a": -12.7, "field along c": 48.8, "mean": 7.78}}, "PBEsol": {"equal_mean_free_paths": {"field along a": -16.2, "field along c": 23.7, "mean": -2.91}, "equal_relaxation_times": {"field along a": -12.6, "field along c": 39.5, "mean": 4.77}}, "LAK": {"equal_mean_free_paths": {"field along a": -17.7, "field along c": 26.9, "mean": -2.84}, "equal_relaxation_times": {"field along a": -11.4, "field along c": 44.4, "mean": 7.18}}, "HSE06": {"equal_mean_free_paths": {"field along a": -25.9, "field along c": 41.7, "mean": -3.39}, "equal_relaxation_times": {"field along a": -15.7, "field along c": 65.6, "mean": 11.4}}, "r²SCAN with spin–orbit coupling": {"equal_mean_free_paths": {"field along a": -19.3, "field along c": 29.5, "mean": -3.03}, "equal_relaxation_times": {"field along a": -12.6, "field along c": 47.7, "mean": 7.53}}}, "largest_change_of_a_component_with_finer_meshes_and_sheets_in_r²SCAN": {"equal_mean_free_paths": {"1e-10_m3_C": 0.05, "percent_of_the_largest_component": 0.2}, "equal_relaxation_times": {"1e-10_m3_C": 0.089, "percent_of_the_largest_component": 0.2}}}, "copper_calculated_likewise": {"Hall_coefficient_at_295_K_1e-10_m3_C": {"with_the_phonons'_scattering": {"r²SCAN": -0.399, "PBEsol": -0.389, "RPBE": -0.477}, "equal_mean_free_paths": {"r²SCAN": -0.357, "PBEsol": -0.358, "LAK": -0.35, "HSE06": -0.375}, "equal_relaxation_times": {"r²SCAN": -0.452, "PBEsol": -0.453, "LAK": -0.444, "HSE06": -0.472}}, "transverse_magnetoresistance_at_100_T_nm_percent": {"r²SCAN": 0.027, "PBEsol": 0.027, "LAK": 0.027, "HSE06": 0.028}}, "structure_in_r²SCAN": {"conventional_cell": {"lengths_A": [6.4976, 6.4976, 3.9612], "angles_deg": [90.0, 90.0, 120.0]}, "primitive_vectors_A": [[6.4976, 0.0, 0.0], [-3.2488, 5.6271, 0.0], [0.0, 0.0, 3.9612]], "fractional_sites": [["Sc", 0.4278, 0.0, 0.0], ["Sc", 0.0, 0.4278, 0.0], ["Sc", 0.5722, 0.5722, 0.0], ["Cu", 0.7573, 0.0, 0.5], ["Cu", 0.0, 0.7573, 0.5], ["Cu", 0.2427, 0.2427, 0.5], ["Ge", 0.0, 0.0, 0.0], ["Ge", 0.3333, 0.6667, 0.5], ["Ge", 0.6667, 0.3333, 0.5]]}, "notes_on_the_results": {"doubts": ["The mean Hall coefficient's sign depends on the scattering: r²SCAN's for equal paths is the opposite of that for equal times, and so may be wrong.", "In r²SCAN its bands' parts of the mean Hall coefficient for equal paths nearly cancel, so unequal scattering could change even its sign.", "In r²SCAN its ρλ differs 2.5-fold between directions, so a polycrystal's Hall coefficient can lie far from this mean."]}, "run_times": ["r²SCAN relaxation of the crystal, with a search for lower electronic states, in our DFT code (9 atoms): 78 s on 32 vCPUs (AMD EPYC).", "r²SCAN Fermi sheets at 295 K, with their orbits in a magnetic field, in our DFT code (9 atoms): 57 s on 16 vCPUs (AMD EPYC).", "r²SCAN Fermi sheets at 0 K, with their orbits in a magnetic field, in our DFT code, 2 runs (9 atoms): 30 to 35 s each on 16 vCPUs (AMD EPYC, Intel Xeon).", "PBEsol Fermi sheets at 295 K, with their orbits in a magnetic field, in our DFT code (9 atoms): 49 s on 16 vCPUs (AMD EPYC).", "PBEsol Fermi sheets at 0 K, with their orbits in a magnetic field, in our DFT code (9 atoms): 29 s on 16 vCPUs (Intel Xeon).", "LAK Fermi sheets at 295 K, with their orbits in a magnetic field, in our DFT code (9 atoms): 47 s on 16 vCPUs (AMD EPYC).", "LAK Fermi sheets at 0 K, with their orbits in a magnetic field, in our DFT code (9 atoms): 55 s on 16 vCPUs (Intel Xeon).", "HSE06 Fermi sheets at 295 K, with their orbits in a magnetic field, in our DFT code (9 atoms): 262 s on 16 vCPUs (Intel Xeon).", "HSE06 Fermi sheets at 0 K, with their orbits in a magnetic field, in our DFT code (9 atoms): 196 s on 16 vCPUs (AMD EPYC 9755).", "r²SCAN with spin–orbit coupling Fermi sheets at 295 K, with their orbits in a magnetic field, in our DFT code (9 atoms): 121 s on 16 vCPUs (AMD EPYC).", "r²SCAN with spin–orbit coupling Fermi sheets at 0 K, with their orbits in a magnetic field, in our DFT code (9 atoms): 58 s on 16 vCPUs (AMD EPYC)."]}